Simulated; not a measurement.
{"formula": "Ba3ZnNb2O9", "space_group": "P-3m1", "property": "spin–orbit splittings at the band edges", "method": {"name": "r²SCAN with spin–orbit coupling", "program": "dft", "known_error": "In our tests on 11 semiconductors with no atom heavier than tellurium, r²SCAN's split-off energies were typically 5% under the measured ones (in Carrier and Wei, arXiv:cond-mat/0403409), while its gaps are usually too narrow, and its spin splittings have had only one test against measurement (Sakano et al., arXiv:1205.3005)."}, "notes": ["The bands, and so the gap, were made self-consistent with spin–orbit coupling, with no atom moved.", "The crystal has an inversion, which with time reversal keeps every level twofold, so no band's spins are split.", "The remaining notes are on the crystal's structure and ground state.", "In a wide-gap oxide of Ti, V, Nb, Ta, Mo or W, the gap in r²SCAN is typically 0 to 15% below the measured edge of absorption, by our tests."], "caution": "Some of these results are doubtful; see the notes after them.", "structure": {"cell": {"a": 5.789, "c": 7.11}, "sites": [["Ba", "1a", 0, 0, 0], ["Ba", "2d", "1/3", "2/3", 0.3353], ["Zn", "1b", 0, 0, 0.5], ["Nb", "2d", "1/3", "2/3", 0.8227], ["O", "3e", 0.5, 0, 0], ["O", "6i", 0.1722, 0.8278, 0.6757]], "relaxed_in": "r²SCAN", "starting_structure": "a calculated one from the Materials Project"}, "values": {"r²SCAN_gap_without_the_coupling_eV": 3.36, "r²SCAN_gap_with_the_coupling_eV": 3.34, "valence_top_at": "A", "conduction_bottom_at": "Γ", "valence_spin_splitting_meV": 0, "valence_spin_splitting_coefficient_α_eV_Å": 0, "conduction_spin_splitting_meV": 0, "conduction_spin_splitting_coefficient_α_eV_Å": 0}, "ground_state": {"method": "r²SCAN", "program": "dft", "energy_above_hull_meV_per_atom": 0, "magnetic_order": "none"}, "notes_on_the_results": {"notes": ["Without the coupling, the conduction edge at Γ has three levels within 163 meV. With it, the second pair of levels there lies 151 meV higher than the first, and the third 209 meV higher. The closest fit to one threefold level has a split-off energy of 79 meV. That doesn't count as a value, since unrelated levels can fit an energy so far under their spread by chance.", "Without the coupling, the valence edge isn't a threefold level that lies clear of the other bands, so it gets no split-off energy."]}, "run_times": {"this_property": ["r²SCAN+SOC single point with band energies (15 atoms, 4×4×4 k-mesh, with a search for the band edges): 2.9 min on 16 vCPUs (AMD EPYC)."]}}